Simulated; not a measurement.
{"formula": "SrPd4F12", "space_group": "Im-3", "property": "electronic permittivity and Born charges", "method": {"name": "HSE06 perturbation theory, with the ions held, on the structure from r²SCAN", "program": "dft", "known_error": "In our tests of HSE06 on 15 magnetic insulators, beside four in which it gave no value or didn't finish, the electronic permittivity was typically 6% from the measured one, and no crystal's mean error was much over 10%, except in two compounds of Eu, whose values were 20 and 51% too high, but no tested crystal had a moment on a 4d or 5d metal."}, "notes": ["HSE06, or a U, can also open a gap in a crystal that is really a metal, and an insulator's response then doesn't apply to it.", "The remaining notes are on the crystal's structure and ground state.", "Without a U, r²SCAN can turn an insulating oxide or halide with moments into a metal.", "r²SCAN can give a metal moments that are too large, or that the real one lacks, and can choose the wrong order."], "caution": "Some of these results are doubtful; see the notes after them.", "values": {"electronic_permittivity": null, "refractive_index": null, "principal_refractive_indices": null, "birefringence": null, "reflectance_below_the_gap": null, "electronic_polarisability_Å3_per_formula_unit": null, "electronic_permittivity_tensor": null, "born_charges_e": null}, "structure": {"cell": {"a": 8.073}, "sites": [["Sr", "2a", 0, 0, 0], ["Pd", "8c", 0.25, 0.25, 0.25], ["F", "24g", 0, 0.1927, 0.2678]], "relaxed_in": "r²SCAN", "starting_structure": "a calculated one from the Alexandria database"}, "ground_state": {"method": "r²SCAN", "program": "dft", "energy_above_hull_meV_per_atom": 55, "magnetic_order": "antiferromagnetic"}, "notes_on_the_results": {"notes": ["No permittivity is given. In HSE06 this magnet came out with no gap, or almost none. Its states weren't searched in that functional, so that needn't be the lowest.", "The crystal has no gap in r²SCAN, and a separate run found one of 0.26 eV in HSE06. That gap is from a start with the d or f orbitals filled another way, which ends 2 meV per atom below the usual start, with no atom moved. A run from such a start needn't keep the magnetic order.", "The remaining notes are on the crystal's structure and ground state.", "In its magnetic order, a distortion strains the crystal by up to 2.8% and shifts atoms by up to 0.08 Å, which is averaged out in the structure that is given."]}, "run_times": {"this_property": ["HSE06 single point (17 atoms, 32 k-points, spin-polarised): 50 s on 16 vCPUs (AMD EPYC)."]}}